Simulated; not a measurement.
{"material": "amorphous SiO₂/largely crystalline HfO₂ with an oxide layer of 50% Pm and 50% Sm, at 10.9×10¹⁴ cations/cm²", "family": "thinner and thicker dipole layers between amorphous silica and largely crystalline hafnia", "design": {"dopant": "Pm", "codopant": "Sm", "share": 50, "cations": 12}, "added_cations_1e14_per_cm2": {"Pm": 5.44, "Sm": 5.44}, "method": "Learned potentials made this structure. NEP89 quenched the two films, and PET-MAD relaxed them, and then, with every mass set to 25 u, melted the middle of the stack at 5000 K, held it at 3200 K for 4.5 ps, cooled it to 1400 K in 9 ps and then to 100 K, and relaxed it. r²SCAN in our DFT code at 500 eV (PAW, Γ point, dipole correction) then relaxed it for up to 12 steps, towards 0.12 eV/Å. Atoms tagged 0 stayed where the potentials put them, and those tagged 2 moved as one body. The undoped stacks' and crystalline oxides' values were calculated beforehand in our DFT code, with the same PAW files. A threshold shift is the vacuum step of a blank, which is the same stack with a layer of HfO₂, less this stack's. The learned potential is poor for open 4f shells, so it melted La in place of Pm, and only the DFT relaxation tells the two apart. There Pm is trivalent, with its 4f electrons held in the core, so their levels are left out of the gap. The learned potential is poor for open 4f shells, so it melted Y in place of Sm, and only the DFT relaxation tells the two apart. There Sm is trivalent, with its 4f electrons held in the core, so their levels are left out of the gap. The blank's layer has as many cations as this one. What HSE06 adds to the blank is taken from a blank with eight. No cell was tested for whether bonds still join the silica to the hafnia.", "check_against_measurements": "At this dose the method failed its check. With La, Al and Y, mean shifts from the blank were 0.37 V off, where predicting no shift gives 0.29, though the three came out in the measured order. From the stack with no layer, which wasn't the check's zero, they were 0.20 V off. The measured values were interpolated or scaled from other doses, and the other elements and quantities are unchecked at this one. No measured shift was compared for Pm. No measured shift was compared for Sm.", "limits": "There is no silicon channel, gate metal or fixed charge, and the layer was put at the interface by hand. The potentials have no explicit long-range electrostatics. PET-MAD's energies favour large dipoles more than r²SCAN's do, so it probably exaggerates differences between layers. The slab's free faces can set its gap. The melt's height is fixed by an assumed volume for each oxide, which the added thickness mostly repeats.", "note": "This is one small glass. Its step scatters from glass to glass by 0.6 to 1.2 V, depending on the layer, so only the mean of many is a prediction. A state's shares are as our DFT code divides it among the atoms, and another division would give other shares.", "caution": "Some of these results are doubtful; see the notes after them.", "zero_of_the_shifts": "The blank only adds HfO₂ to HfO₂, which should shift nothing, yet its vacuum step lies 0.41 ± 0.05 V from that of the stack with no layer, for an unknown cause. So the zero of these shifts is unsure by about that much, and those from the blank were mostly more negative than the measured ones.", "threshold_shift_of_all_cells_V": {"mean": -0.766, "standard_error": 0.071, "cells": 128, "mean_from_the_stack_with_no_layer": -0.356}, "r2SCAN": {"vacuum_step_hafnia_less_silica_eV": -1.97, "slab_gap_eV": 3.57, "highest_filled_state_shares": {"O": 0.95, "Si": 0.01, "Hf": 0.01, "Pm": 0.01, "Sm": 0.03}, "lowest_empty_state_shares": {"O": 0.39, "Si": 0.0, "Hf": 0.6, "Pm": 0.01, "Sm": 0.01}, "threshold_shift_V": -0.352, "largest_force_left_eV_per_angstrom": 0.246, "dopants": {"Pm": {"effective_coordination_number": 5.85, "oxygen_bond_angstrom": 2.425, "share_of_its_oxygens_on_Si": 0.37, "share_of_its_oxygens_on_Hf": 0.63}, "Sm": {"effective_coordination_number": 5.22, "oxygen_bond_angstrom": 2.319, "share_of_its_oxygens_on_Si": 0.4, "share_of_its_oxygens_on_Hf": 0.57}}, "Si_O_Si_bridges": 40, "oxygens_on_one_Si": 16, "O_O_bonds": 0}, "structure_from_the_learned_potentials": {"cell_angstrom": [10.5, 10.5, 31.0], "elements": "O O O O O Si Si O Si Si Si Si O O O O O O Si O O O Si O Si Si O Si Si O O O O O O Si O O O O Si O O O O Si Si Si O O O Si Si Si O O O O O O O Si O O O Si O O Si Si O O Hf Hf O Hf Hf O Hf O O O O O Hf O O O O Hf O O Hf Hf Hf Hf Hf O Hf O O Hf Hf O O O O O O O O Hf O O Hf O Hf O O O O O Hf O O Hf O O O O O Hf O O O O Hf O Hf O O O Hf O O O O O Pm Pm Sm O Pm Sm Sm O O O Sm Pm O O O Sm O O O Pm O Pm O O Sm O", "tags": "111000101010110100111100010011000101110011101011010100111101110001110000212121122211121111122121111122212111222222222221211111122122211121121222111111111111111111111111111111", "positions_angstrom": [[8.116, 10.434, 10.596], [1.764, 7.89, 10.304], [10.173, 6.71, 11.062], [3.056, 2.138, 5.38], [9.836, 2.84, 7.673], [6.588, 8.017, 8.629], [3.296, 3.55, 14.114], [6.633, 6.939, 7.425], [3.068, 8.264, 9.488], [5.746, 5.693, 6.937], [6.892, 3.195, 11.135], [9.728, 3.36, 6.118], [10.139, 9.101, 9.947], [6.897, 6.932, 14.955], [7.892, 8.933, 8.475], [7.352, 7.221, 17.647], [4.562, 0.267, 6.547], [6.863, 2.815, 7.613], [5.887, 6.1, 11.06], [0.204, 1.997, 12.39], [8.356, 2.526, 10.977], [6.523, 7.165, 10.003], [1.737, 2.535, 6.214], [1.404, 1.349, 7.29], [3.181, 6.99, 6.793], [0.446, 5.448, 10.245], [0.522, 5.616, 8.622], [4.098, 9.515, 7.414], [0.396, 8.222, 11.056], [4.2, 8.469, 10.623], [2.936, 9.624, 8.565], [5.341, 8.984, 8.303], [10.031, 4.957, 6.243], [8.033, 8.636, 12.682], [1.696, 6.51, 6.392], [10.018, 2.578, 11.058], [3.25, 0.368, 11.353], [4.408, 5.549, 10.843], [3.284, 7.019, 8.427], [5.412, 4.876, 8.299], [6.964, 6.236, 16.402], [0.289, 1.78, 9.831], [7.02, 4.86, 11.191], [1.871, 3.975, 6.982], [6.304, 2.642, 12.551], [6.883, 3.196, 6.018], [3.117, 5.366, 11.841], [7.074, 1.917, 13.802], [3.531, 8.483, 6.291], [2.114, 4.299, 15.035], [0.426, 2.668, 5.258], [4.295, 9.699, 11.718], [5.512, 3.273, 8.413], [0.095, 1.511, 8.245], [10.118, 4.179, 10.752], [5.09, 8.893, 15.824], [1.923, 5.231, 10.787], [4.605, 4.098, 14.951], [6.562, 4.777, 5.888], [5.88, 10.069, 11.794], [0.63, 8.886, 12.503], [8.9, 9.87, 9.296], [9.449, 0.382, 8.147], [4.343, 6.039, 6.213], [8.344, 2.953, 5.41], [7.477, 9.998, 12.019], [5.809, 2.864, 9.957], [5.997, 6.726, 12.528], [0.892, 5.282, 7.083], [4.426, 1.811, 6.171], [4.299, 2.592, 7.594], [5.72, 2.302, 5.323], [7.383, 1.871, 25.312], [0.196, 0.534, 21.027], [2.13, 0.728, 25.732], [0.228, 7.875, 21.577], [3.882, 1.878, 25.312], [10.128, 7.655, 19.61], [7.521, 8.978, 21.526], [2.127, 5.981, 25.74], [0.379, 3.131, 23.733], [9.13, 8.421, 25.681], [4.47, 8.228, 18.592], [8.289, 10.43, 17.356], [5.65, 6.686, 18.945], [5.634, 0.727, 25.735], [8.046, 2.959, 14.549], [0.29, 4.77, 19.82], [9.407, 2.101, 20.802], [3.397, 8.865, 16.908], [6.586, 2.004, 18.816], [0.377, 5.656, 23.925], [3.878, 7.131, 25.309], [1.336, 6.434, 18.863], [9.13, 9.789, 24.203], [2.45, 1.283, 16.071], [7.495, 5.694, 21.543], [1.574, 9.588, 21.714], [8.481, 1.258, 18.815], [9.054, 4.536, 22.075], [9.128, 5.979, 25.742], [0.379, 1.874, 25.312], [5.631, 9.792, 24.207], [4.443, 6.36, 20.535], [5.63, 5.983, 25.739], [8.912, 2.913, 17.742], [3.159, 6.914, 15.828], [1.852, 7.023, 20.846], [7.382, 0.406, 23.914], [5.629, 3.17, 25.687], [9.131, 3.166, 25.695], [2.129, 9.795, 24.203], [2.126, 8.422, 25.675], [0.379, 8.382, 23.722], [7.38, 7.128, 25.312], [0.379, 0.409, 23.917], [9.129, 4.538, 24.22], [7.389, 3.129, 23.733], [5.626, 8.424, 25.681], [3.492, 2.892, 17.148], [3.88, 8.383, 23.723], [0.222, 5.717, 17.27], [0.277, 3.624, 21.405], [2.03, 4.487, 22.11], [10.366, 0.131, 19.172], [3.425, 4.967, 16.524], [0.674, 1.885, 16.166], [7.384, 8.378, 23.725], [3.879, 5.656, 23.926], [1.593, 8.142, 17.749], [3.883, 0.409, 23.919], [5.63, 4.544, 24.217], [2.132, 3.169, 25.687], [3.018, 5.48, 18.395], [5.807, 4.641, 22.154], [4.182, 0.5, 20.366], [0.378, 7.13, 25.309], [8.819, 7.191, 21.903], [3.912, 4.752, 21.449], [9.128, 0.722, 25.733], [9.418, 9.697, 22.04], [7.382, 5.655, 23.926], [2.127, 4.542, 24.216], [3.882, 3.131, 23.73], [1.511, 2.032, 20.845], [3.3, 3.909, 12.555], [5.495, 5.607, 17.038], [7.837, 0.572, 13.224], [7.379, 9.507, 15.415], [5.963, 1.627, 21.084], [1.805, 0.4, 12.866], [6.669, 7.515, 20.532], [3.782, 8.803, 20.964], [9.931, 8.9, 17.776], [9.022, 4.95, 18.425], [9.582, 8.512, 15.674], [4.298, 3.287, 20.289], [3.084, 0.227, 17.705], [8.212, 6.518, 12.967], [10.085, 3.773, 15.37], [9.887, 5.831, 14.085], [3.002, 1.94, 14.196], [3.814, 9.199, 13.173], [3.064, 1.881, 19.218], [6.191, 1.305, 15.033], [7.189, 5.153, 19.667], [5.755, 9.734, 22.122], [0.885, 7.462, 14.694], [7.584, 10.493, 20.271], [6.38, 2.965, 16.67], [2.919, 6.46, 12.991], [2.199, 9.875, 15.354], [4.607, 7.446, 14.112], [7.902, 4.933, 16.432]]}, "structure_after_r2SCAN": {"cell_angstrom": [10.5, 10.5, 31.0], "elements": "O O O O O Si Si O Si Si Si Si O O O O O O Si O O O Si O Si Si O Si Si O O O O O O Si O O O O Si O O O O Si Si Si O O O Si Si Si O O O O O O O Si O O O Si O O Si Si O O Hf Hf O Hf Hf O Hf O O O O O Hf O O O O Hf O O Hf Hf Hf Hf Hf O Hf O O Hf Hf O O O O O O O O Hf O O Hf O Hf O O O O O Hf O O Hf O O O O O Hf O O O O Hf O Hf O O O Hf O O O O O Pm Pm Sm O Pm Sm Sm O O O Sm Pm O O O Sm O O O Pm O Pm O O Sm O", "tags": "111000101010110100111100010011000101110011101011010100111101110001110000212121122211121111122121111122212111222222222221211111122122211121121222111111111111111111111111111111", "positions_angstrom": [[8.116, 10.456, 10.583], [1.801, 7.958, 10.346], [10.164, 6.686, 10.997], [3.056, 2.138, 5.38], [9.836, 2.84, 7.673], [6.588, 8.017, 8.629], [3.301, 3.642, 13.917], [6.633, 6.939, 7.425], [3.094, 8.275, 9.486], [5.746, 5.693, 6.937], [6.925, 3.209, 11.029], [9.728, 3.36, 6.118], [10.124, 9.102, 9.967], [6.918, 7.235, 14.895], [7.892, 8.933, 8.475], [7.217, 7.358, 17.616], [4.562, 0.267, 6.547], [6.863, 2.815, 7.613], [5.981, 6.049, 10.983], [0.114, 1.958, 12.386], [8.365, 2.505, 10.852], [6.574, 7.234, 10.035], [1.737, 2.535, 6.214], [1.404, 1.349, 7.29], [3.181, 6.99, 6.793], [0.447, 5.417, 10.223], [0.522, 5.616, 8.622], [4.098, 9.515, 7.414], [0.388, 8.182, 11.031], [4.241, 8.539, 10.604], [2.936, 9.624, 8.565], [5.341, 8.984, 8.303], [10.031, 4.957, 6.243], [7.744, 8.83, 12.776], [1.696, 6.51, 6.392], [10.01, 2.555, 11.033], [3.155, 0.441, 11.174], [4.456, 5.644, 10.742], [3.284, 7.019, 8.427], [5.412, 4.876, 8.299], [6.913, 6.466, 16.296], [0.316, 1.773, 9.824], [7.095, 4.836, 10.894], [1.871, 3.975, 6.982], [6.394, 2.84, 12.525], [6.883, 3.196, 6.018], [3.152, 5.435, 11.703], [7.137, 2.12, 13.786], [3.531, 8.483, 6.291], [2.095, 4.34, 14.847], [0.426, 2.668, 5.258], [4.26, 9.866, 11.585], [5.512, 3.273, 8.413], [0.095, 1.511, 8.245], [10.172, 4.155, 10.792], [5.13, 9.089, 15.688], [1.96, 5.296, 10.66], [4.588, 4.272, 14.737], [6.562, 4.777, 5.888], [5.809, 10.359, 11.677], [0.5, 8.727, 12.542], [8.892, 9.873, 9.29], [9.449, 0.382, 8.147], [4.343, 6.039, 6.213], [8.344, 2.953, 5.41], [7.38, 10.182, 11.988], [5.777, 2.802, 9.942], [6.12, 6.498, 12.512], [0.892, 5.282, 7.083], [4.426, 1.811, 6.171], [4.299, 2.592, 7.594], [5.72, 2.302, 5.323], [7.204, 2.104, 25.043], [0.079, 0.794, 20.973], [1.952, 0.96, 25.462], [0.059, 8.121, 21.284], [3.704, 2.111, 25.042], [10.032, 7.661, 19.239], [7.323, 9.169, 21.233], [1.948, 6.214, 25.47], [0.201, 3.364, 23.464], [8.952, 8.654, 25.412], [4.322, 8.398, 18.487], [8.353, 10.753, 17.087], [5.309, 6.724, 18.774], [5.456, 0.96, 25.466], [8.142, 3.118, 14.551], [0.36, 4.931, 19.557], [9.282, 2.331, 20.575], [3.44, 9.047, 16.701], [6.562, 2.206, 18.547], [0.199, 5.889, 23.655], [3.699, 7.364, 25.04], [1.425, 6.599, 18.628], [8.952, 10.022, 23.933], [2.517, 1.461, 15.903], [7.261, 5.909, 21.318], [1.474, 9.81, 21.563], [8.472, 1.541, 18.608], [8.902, 4.813, 21.791], [8.949, 6.212, 25.473], [0.201, 2.107, 25.043], [5.453, 10.025, 23.937], [4.205, 6.483, 20.464], [5.451, 6.216, 25.469], [8.863, 3.254, 17.614], [3.137, 7.069, 15.642], [1.732, 7.368, 20.563], [7.204, 0.639, 23.645], [5.451, 3.402, 25.417], [8.952, 3.399, 25.425], [1.951, 10.028, 23.934], [1.948, 8.655, 25.406], [0.2, 8.615, 23.453], [7.202, 7.361, 25.042], [0.2, 0.642, 23.647], [8.951, 4.771, 23.95], [7.211, 3.362, 23.464], [5.448, 8.656, 25.412], [3.562, 3.096, 16.974], [3.702, 8.616, 23.454], [0.449, 5.767, 16.994], [0.124, 3.873, 21.182], [1.852, 4.784, 21.878], [10.409, 0.385, 19.093], [3.41, 5.067, 16.294], [0.84, 2.123, 16.424], [7.206, 8.611, 23.456], [3.7, 5.888, 23.657], [1.622, 8.288, 17.52], [3.705, 0.642, 23.65], [5.451, 4.776, 23.947], [1.953, 3.402, 25.417], [3.241, 5.76, 18.218], [5.656, 4.778, 21.921], [3.89, 0.583, 20.076], [0.2, 7.363, 25.039], [8.657, 7.426, 21.538], [3.758, 4.799, 21.272], [8.95, 0.955, 25.463], [9.242, 9.896, 21.779], [7.203, 5.888, 23.656], [1.948, 4.775, 23.946], [3.703, 3.364, 23.46], [1.387, 2.273, 20.877], [3.318, 3.957, 12.359], [5.461, 5.734, 16.788], [7.819, 0.742, 13.187], [7.371, 9.702, 15.251], [5.713, 1.655, 20.594], [1.746, 0.361, 12.817], [6.356, 7.668, 20.401], [3.634, 8.941, 20.804], [10.012, 9.199, 17.521], [8.932, 5.473, 18.327], [9.53, 8.568, 15.45], [4.122, 3.367, 20.057], [3.208, 0.397, 17.449], [8.346, 6.694, 13.014], [10.122, 3.947, 15.493], [10.046, 5.818, 14.091], [3.044, 2.035, 14.024], [3.789, 9.377, 13.052], [2.694, 2.044, 18.964], [6.218, 1.539, 15.0], [6.95, 5.304, 19.481], [5.583, 9.991, 21.838], [0.928, 7.446, 14.666], [7.469, 10.652, 19.952], [6.463, 3.246, 16.512], [2.91, 6.513, 12.859], [2.123, 10.051, 15.204], [4.659, 7.552, 13.923], [7.926, 5.209, 16.26]]}, "notes_on_the_results": {"known_limit": "Where our DFT code holds a lanthanide's 4f shell in the core, it uses pslibrary's PAW files with an added f projector. That projector was set by agreement with VASP, so a repeat in VASP isn't wholly independent. "}, "run_times": ["melt and quench of 2 cells with the learned potential PET-MAD, 64 runs (174 atoms): 3,325 to 5,804 s each on 4 vCPUs (AMD EPYC, Intel Xeon).", "r²SCAN relaxation in our DFT code, 128 runs (174 atoms): 193 to 1,130 s each on 16 vCPUs (AMD EPYC, Intel Xeon).", "HSE06 single point in our DFT code, 4 runs (174 atoms): 570 to 1,102 s each on 16 vCPUs (AMD EPYC, Intel Xeon)."]}